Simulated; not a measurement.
{"formula": "Li4Ta3NbO12", "space_group": "R3", "property": "phonon spectrum", "method": {"name": "harmonic phonons by finite displacements in r²SCAN", "program": "The DFT code for the forces and phonopy 4.13 for the interpolation, with our own scripts for the force constants and sums", "known_error": "In our tests of r²SCAN on insulators without moments, the highest optical frequency at Γ, without any longitudinal shift, was typically 1.3% from the measured one (91 crystals) and the entropy at 298 K 1.2% (62), with nine in ten within about 6 and 4%, but one soft polar mode was 30% too low."}, "notes": ["The force constants are from frozen waves at 8 distinct wavevectors, on a superlattice that is at least 20 Å across.", "The LO–TO splitting is from Born charges and ε∞ found by perturbation theory with r²SCAN.", "The sums over the modes are given whether or not the crystal survives to each temperature, and leave out anharmonicity and thermal expansion.", "An instability between the calculated wavevectors could be missed, as could a weak one to a uniform strain.", "The Debye temperature is that of a Debye spectrum with the same mean frequency, and can lie far from the usual one, which rests on the sound waves.", "The dispersion's lines are in the reciprocal axes of the conventional cell, and run from Γ up to the wave that doubles the primitive cell. A point with * is interpolated, which is least sure for the lowest branches, and can make a real mode imaginary. At ζ = 0 the longitudinal modes have their shift for that direction.", "Wavevectors q are in the reciprocal axes of the conventional cell.", "The values leave out spin–orbit coupling.", "The remaining notes are on the crystal's structure and ground state.", "In a wide-gap oxide of Ti, V, Nb, Ta, Mo or W, the gap in r²SCAN is typically 0 to 15% below the measured edge of absorption, by our tests."], "values": {"has_imaginary_modes": false, "highest_frequency_cm-1": 911, "optical_frequencies_at_gamma_cm-1": [120, 120, 132, 132, 149, 149, 155, 168, 197, 210, 210, 223, 240, 240, 246, 246, 259, 259, 265, 271, 278, 300, 319, 319, 351, 354, 360, 360, 362, 364, 364, 369, 369, 383, 383, 393, 407, 407, 411, 411, 453, 455, 455, 459, 467, 580, 580, 602, 620, 620, 627, 627, 667, 667, 874, 885, 911], "frequencies_at_zone_boundary_cm-1": {"q = (0, 0, 3/2)": [61, 61, 70, 70, 102, 114, 149, 149, 159, 159, 172, 192, 216, 216, 226, 226, 256, 256, 260, 260, 261, 266, 289, 301, 331, 331, 338, 338, 346, 347, 369, 369, 374, 374, 374, 379, 379, 380, 385, 385, 432, 437, 440, 440, 446, 446, 460, 470, 586, 586, 600, 600, 648, 648, 661, 661, 857, 862, 895, 907], "q = (0, 1/2, 1)": [80, 85, 90, 116, 122, 131, 138, 146, 155, 161, 175, 196, 222, 229, 231, 240, 242, 248, 263, 270, 277, 287, 290, 296, 301, 318, 328, 333, 336, 349, 354, 358, 370, 373, 375, 376, 384, 388, 392, 404, 405, 411, 430, 434, 458, 466, 467, 491, 556, 573, 581, 619, 624, 646, 648, 684, 860, 871, 880, 888], "q = (1/2, 0, 1/2)": [95, 96, 99, 105, 114, 116, 143, 156, 161, 168, 178, 187, 222, 225, 237, 242, 252, 254, 256, 259, 278, 282, 284, 287, 319, 322, 325, 330, 344, 347, 350, 353, 371, 372, 378, 380, 388, 392, 397, 400, 408, 413, 418, 425, 461, 466, 472, 481, 582, 588, 594, 601, 615, 622, 667, 675, 860, 872, 878, 888]}, "dispersion_cm-1": {"(ζ, 0, 0)": {"ζ = 0": [0, 0, 0, 120, 120, 132, 133, 149, 155, 168, 197, 199, 210, 210, 223, 240, 240, 246, 246, 259, 265, 271, 278, 287, 301, 319, 343, 351, 354, 360, 360, 362, 364, 368, 369, 382, 383, 393, 407, 407, 411, 411, 442, 453, 455, 459, 467, 470, 580, 602, 620, 621, 627, 627, 666, 667, 851, 874, 885, 911], "ζ = 3/4": [63, 65, 79, 110, 127, 138, 140, 149, 156, 167, 171, 189, 214, 217, 231, 232, 248, 250, 258, 261, 271, 276, 290, 295, 299, 320, 325, 342, 346, 348, 364, 366, 368, 370, 373, 376, 380, 386, 388, 394, 425, 431, 434, 440, 461, 463, 465, 474, 574, 576, 588, 620, 627, 632, 656, 676, 857, 866, 887, 900], "ζ = 3/2": [80, 85, 90, 116, 122, 131, 138, 146, 155, 161, 175, 196, 222, 229, 231, 240, 242, 248, 263, 270, 277, 287, 290, 296, 301, 318, 328, 333, 336, 349, 354, 358, 370, 373, 375, 376, 384, 388, 392, 404, 405, 411, 430, 434, 458, 466, 467, 491, 556, 573, 581, 619, 624, 646, 648, 684, 860, 871, 880, 888]}, "(ζ, ζ, 0)": {"ζ = 0": [0, 0, 0, 120, 120, 132, 133, 149, 155, 168, 197, 199, 210, 210, 223, 240, 240, 246, 246, 259, 265, 271, 278, 287, 301, 319, 343, 351, 354, 360, 360, 362, 364, 368, 369, 382, 383, 393, 407, 407, 411, 411, 442, 453, 455, 459, 467, 470, 580, 602, 620, 621, 627, 627, 666, 667, 851, 874, 885, 911], "ζ = 1/3*": [89, 95, 96, 106, 118, 125, 138, 145, 158, 177, 179, 182, 230, 233, 236, 239, 251, 255, 258, 261, 285, 288, 290, 293, 312, 318, 321, 323, 346, 349, 352, 355, 367, 370, 373, 382, 387, 393, 396, 404, 409, 415, 417, 421, 462, 467, 468, 472, 566, 581, 582, 606, 635, 654, 656, 667, 863, 877, 878, 880], "ζ = 1/2": [80, 85, 90, 116, 122, 131, 138, 146, 155, 161, 175, 196, 222, 229, 231, 240, 242, 248, 263, 270, 277, 287, 290, 296, 301, 318, 328, 333, 336, 349, 354, 358, 370, 373, 375, 376, 384, 388, 392, 404, 405, 411, 430, 434, 458, 466, 467, 491, 556, 573, 581, 619, 624, 646, 648, 684, 860, 871, 880, 888]}, "(0, 0, ζ)": {"ζ = 0": [0, 0, 0, 120, 120, 132, 132, 149, 149, 155, 168, 198, 210, 210, 240, 240, 246, 246, 259, 259, 265, 271, 278, 300, 319, 319, 351, 353, 358, 360, 360, 364, 364, 369, 369, 383, 383, 392, 407, 407, 411, 411, 414, 453, 455, 455, 459, 467, 580, 580, 621, 621, 627, 627, 667, 667, 852, 874, 885, 911], "ζ = 3/4*": [32, 33, 59, 96, 99, 141, 143, 144, 154, 155, 171, 195, 211, 216, 226, 234, 251, 256, 258, 260, 262, 268, 285, 300, 322, 322, 347, 349, 352, 353, 364, 365, 366, 371, 372, 382, 383, 388, 391, 391, 420, 428, 428, 448, 452, 452, 459, 469, 581, 583, 608, 609, 639, 639, 665, 665, 853, 868, 890, 910], "ζ = 3/2": [61, 61, 70, 70, 102, 114, 149, 149, 159, 159, 172, 192, 216, 216, 226, 226, 256, 256, 260, 260, 261, 266, 289, 301, 331, 331, 338, 338, 346, 347, 369, 369, 374, 374, 374, 379, 379, 380, 385, 385, 432, 437, 440, 440, 446, 446, 460, 470, 586, 586, 600, 600, 648, 648, 661, 661, 857, 862, 895, 907]}}, "density_of_states": {"bin_width_cm-1": 50, "percent_of_modes": [0, 5, 8, 7, 8, 12, 10, 16, 8, 7, 0, 5, 5, 3, 0, 0, 0, 6, 0]}, "mean_frequency_cm-1": 374, "mean_frequency_by_element_cm-1": {"Li": 335, "Ta": 177, "Nb": 252, "O": 446}, "debye_temperature_of_the_mean_frequency_K": 717, "widest_gap_cm-1": 167, "branch_groups": [{"branches": 12, "range_cm-1": [0, 199], "kinetic_energy_percent": {"Ta": 60, "O": 19, "Nb": 15}}, {"branches": 36, "range_cm-1": [205, 491], "kinetic_energy_percent": {"O": 62, "Li": 31}}, {"branches": 8, "range_cm-1": [556, 684], "kinetic_energy_percent": {"O": 94}}, {"branches": 4, "range_cm-1": [851, 911], "kinetic_energy_percent": {"O": 95}}], "zero_point_energy_meV_per_atom": 69.5, "vibrational_free_energy_meV_per_atom": {"50 K": 69, "100 K": 68, "200 K": 61, "298 K": 46, "600 K": -35, "1000 K": -198}, "vibrational_entropy_J_per_K_mol_atoms": {"50 K": 0.8, "100 K": 3.7, "200 K": 11.1, "298 K": 17.8, "600 K": 32.7, "1000 K": 44.8}, "isochoric_heat_capacity_J_per_K_mol_atoms": {"50 K": 2.1, "100 K": 6.8, "200 K": 14.7, "298 K": 18.8, "600 K": 23.0, "1000 K": 24.2}, "isochoric_specific_heat_at_298_K_J_per_g_K": 0.44, "mean_on_site_force_constant_N_per_m": {"Li": 49, "Ta": 525, "Nb": 491, "O": 227}, "rms_displacement_along_one_axis_at_298_K_Å": {"Li": 0.12, "Ta": 0.057, "Nb": 0.059, "O": 0.077}, "rms_displacement_along_one_axis_at_0_K_Å": {"Li": 0.089, "Ta": 0.027, "Nb": 0.032, "O": 0.055}, "rms_displacement_by_axis_at_298_K_Å": {"Li": {"c": 0.135, "perpendicular to c": 0.112}, "Ta": {"c": 0.054, "perpendicular to c": 0.058}, "Nb": {"c": 0.056, "perpendicular to c": 0.06}, "O": {"c": 0.079, "perpendicular to c": 0.076}}}, "structure": {"cell": {"a": 5.136, "c": 27.638}, "sites": [["Li", "3a", 0, 0, 0], ["Li", "3a", 0, 0, 0.2489], ["Li", "3a", 0, 0, 0.4987], ["Li", "3a", 0, 0, 0.7482], ["Ta", "3a", 0, 0, 0.1405], ["Ta", "3a", 0, 0, 0.3905], ["Ta", "3a", 0, 0, 0.8904], ["Nb", "3a", 0, 0, 0.6402], ["O", "9b", 0.0459, 0.7025, 0.3567], ["O", "9b", 0.0469, 0.3439, 0.1067], ["O", "9b", 0.0469, 0.3436, 0.6066], ["O", "9b", 0.0471, 0.703, 0.8567]], "relaxed_in": "r²SCAN", "starting_structure": "an ordered model of a disordered alloy, made by putting other elements into a structure from the Materials Project or the Crystallography Open Database and relaxing it with the learned potential PET-OMat"}, "ground_state": {"method": "r²SCAN", "program": "dft", "energy_above_hull_meV_per_atom": 1, "magnetic_order": "none"}, "notes_on_the_results": {"notes": ["The optical frequencies at Γ are without the shift of the longitudinal modes, which takes none above the highest.", "The zone's boundary is listed only where a wave doubles the cell. The softest mode there has 79% of its kinetic energy on Ta and 18% on O, and moves the atoms mostly perpendicular to c."]}, "run_times": {"this_property": ["r²SCAN single point (20 atoms, 128 k-points): 23 s on 4 vCPUs (Intel Xeon).", "r²SCAN single point, 420 runs: from 9 s (20 atoms, 128 k-points) to 2.1 min (80 atoms, 32 k-points) on 16 vCPUs, summing to 5.2 h.", "r²SCAN DFPT permittivity and Born charges with their ground state (20 atoms, 49 k-points, further k-points of its own for the field's response): 16 s on 16 vCPUs (AMD EPYC).", "phonopy, phonon spectrum and thermal properties from given force constants (20 atoms): 36 s on 4 vCPUs (Intel Xeon).", "phonopy, phonon density of states from given force constants (20 atoms): 16 s on 4 vCPUs (Intel Xeon).", "phonopy, phonon dispersion from given force constants (20 atoms): 2 s on 4 vCPUs (Intel Xeon).", "Together these used 83 vCPU-hours."]}}